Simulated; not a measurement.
{"formula": "Ca2Ta2O7", "space_group": "C2", "property": "the electronic and static permittivities, Born charges and optical vibrations at Γ", "method": {"name": "the dielectric response, starting from the crystal as relaxed in PBE", "program": "our DFT code", "run_in": "PBE", "as_run": ["Our DFT code calculated the response to a field and the vibrations at Γ by perturbation theory in PBE, for the relaxed crystal."], "by_quantity": ["birefringence: PBE, of the electrons alone, at long wavelengths; in size", "refractive index: PBE, of the electrons alone, at long wavelengths"], "in_general": "Perturbation theory gives the electronic permittivity and, except in most magnets, the Born charges. Where it can't take the ground state's functional, another stands in. Harmonic vibrations give the ions' part. Against measurements, r²SCAN's electronic permittivity was typically 5% off (HSE06's 2%), at worst 31% high or 66% low, and the top frequency 3%. Across 120 crystals, r²SCAN's static permittivity was typically 4% off below 20, and 21% above. Our DFT code gives the electrons' response and force constants. A repeat uses VASP. Our own scripts take slopes where runs give only forces or Berry phases, impose symmetry and sum rules, find the modes, and apply Gonze and Lee's formulas."}, "notes": ["Our DFT code calculated the response to a field and the vibrations at Γ by perturbation theory in PBE, for the relaxed crystal."], "caution": "Some of these results are doubtful; see the notes after them.", "values": {"electronic_permittivity": 4.64, "static_permittivity": null, "refractive_index": 2.154, "birefringence": 0.015, "lowest_optical_vibration_at_Γ_in_cm⁻¹": -37, "highest_vibration_at_Γ_without_the_longitudinal_shift_in_cm⁻¹": 895, "highest_vibration_at_Γ_with_the_longitudinal_shift_in_cm⁻¹": 896}, "structure": {"cell": {"a": 12.826, "b": 7.449, "c": 42.894, "beta": 95.68}, "sites": [["Ca", "2a", 0, 0, 0], ["Ca", "2b", 0, 0.0113, 0.5], ["Ca", "4c", 0.03, 0.3052, 0.357], ["Ca", "4c", 0.0705, 0.7977, 0.9274], ["Ca", "4c", 0.0744, 0.0428, 0.7149], ["Ca", "4c", 0.0866, 0.7557, 0.5732], ["Ca", "4c", 0.0985, 0.2636, 0.5704], ["Ca", "4c", 0.1297, 0.551, 0.8549], ["Ca", "4c", 0.1202, 0.2852, 0.1384], ["Ca", "4c", 0.1284, 0.7826, 0.1388], ["Ca", "4c", 0.1612, 0.4997, 0.4308], ["Ca", "4c", 0.1717, 0.7725, 0.2864], ["Ca", "4c", 0.1835, 0.2729, 0.7877], ["Ca", "4c", 0.1941, 0.2651, 0.2928], ["Ca", "4c", 0.2481, 0.2446, 0.0026], ["Ta", "2a", 0, 0.5442, 0], ["Ta", "2b", 0, 0.5131, 0.5], ["Ta", "4c", 0.0376, 0.7804, 0.3551], ["Ta", "4c", 0.0618, 0.2689, 0.9309], ["Ta", "4c", 0.0604, 0.5338, 0.2102], ["Ta", "4c", 0.066, 0.0337, 0.2189], ["Ta", "4c", 0.0702, 0.5052, 0.7164], ["Ta", "4c", 0.1161, 0.0248, 0.8556], ["Ta", "4c", 0.1321, 0.0349, 0.428], ["Ta", "4c", 0.1866, 0.7833, 0.7839], ["Ta", "4c", 0.1884, 0.0167, 0.0702], ["Ta", "4c", 0.1891, 0.5182, 0.0718], ["Ta", "4c", 0.2116, 0.0255, 0.642], ["Ta", "4c", 0.2109, 0.5267, 0.641], ["Ta", "4c", 0.2477, 0.7691, 0.4979], ["O", "4c", 0.0036, 0.7116, 0.3116], ["O", "4c", 0.0053, 0.5157, 0.4535], ["O", "4c", 0.0064, 0.0131, 0.4494], ["O", "4c", 0.0141, 0.3172, 0.305], ["O", "4c", 0.0161, 0.0328, 0.1708], ["O", "4c", 0.0204, 0.2846, 0.2161], ["O", "4c", 0.0358, 0.0627, 0.0617], ["O", "4c", 0.0424, 0.5654, 0.2578], ["O", "4c", 0.0571, 0.4213, 0.0849], ["O", "4c", 0.0552, 0.1839, 0.8859], ["O", "4c", 0.0583, 0.8053, 0.8757], ["O", "4c", 0.0607, 0.9811, 0.6495], ["O", "4c", 0.0615, 0.3278, 0.9754], ["O", "4c", 0.0609, 0.5245, 0.1652], ["O", "4c", 0.0657, 0.7274, 0.9774], ["O", "4c", 0.0651, 0.6064, 0.6287], ["O", "4c", 0.0694, 0.2419, 0.4068], ["O", "4c", 0.0711, 0.8381, 0.4009], ["O", "4c", 0.0823, 0.9803, 0.7738], ["O", "4c", 0.0924, 0.5849, 0.7965], ["O", "4c", 0.0987, 0.0331, 0.264], ["O", "4c", 0.1026, 0.3118, 0.5086], ["O", "4c", 0.1025, 0.7162, 0.5058], ["O", "4c", 0.1161, 0.7846, 0.2126], ["O", "4c", 0.1358, 0.5234, 0.0265], ["O", "4c", 0.1399, 0.7619, 0.0795], ["O", "4c", 0.1404, 0.5789, 0.3628], ["O", "4c", 0.149, 0.9364, 0.3424], ["O", "4c", 0.1579, 0.4598, 0.9223], ["O", "4c", 0.1591, 0.2767, 0.6346], ["O", "4c", 0.1573, 0.3193, 0.7363], ["O", "4c", 0.1608, 0.7181, 0.7388], ["O", "4c", 0.1744, 0.0897, 0.9423], ["O", "4c", 0.1805, 0.5253, 0.6857], ["O", "4c", 0.1847, 0.9787, 0.0241], ["O", "4c", 0.1864, 0.2405, 0.8396], ["O", "4c", 0.1863, 0.9908, 0.596], ["O", "4c", 0.1919, 0.8467, 0.8296], ["O", "4c", 0.1949, 0.0486, 0.1169], ["O", "4c", 0.2036, 0.1044, 0.2071], ["O", "4c", 0.2085, 0.4658, 0.2231], ["O", "4c", 0.2094, 0.2072, 0.457], ["O", "4c", 0.2109, 0.8215, 0.4533], ["O", "4c", 0.2281, 0.014, 0.514], ["O", "4c", 0.2336, 0.0436, 0.6891], ["O", "4c", 0.2336, 0.2724, 0.3512], ["O", "4c", 0.2343, 0.5367, 0.5961], ["O", "4c", 0.2362, 0.264, 0.0626], ["O", "4c", 0.2456, 0.4947, 0.1152]], "relaxed_in": "PBE", "starting_structure": "a measured one from the Crystallography Open Database"}, "notes_on_the_results": {"notes": ["Electronic permittivity ε∞, with the ions held: 4.65 along b, and from 4.60 to 4.67 in the plane of a and c, with a mean of 4.64. Well below the gap and above the vibrations, the mean gives a refractive index of 2.154, and the birefringence is 0.015.", "Born charges in e, as means over directions, with their range over an element's sites: Ca +2.53 to +2.66, Ta +6.52 to +7.51, O −3.05 to −2.38.", "The static permittivity is too unsure to count as a result. A vibration at Γ is imaginary, at 37i cm⁻¹, so in PBE the crystal would distort, unless zero-point motion or heat holds it. The ions' response holds only at a minimum. Moving the atoms along the vibration at 37i cm⁻¹ would lower the space group to P1. From the electrons and the real vibrations alone, the static permittivity would be 97.8 along b, and from 56.3 to 113 in the plane of a and c, with a mean of 88.9.", "Optical vibrations at Γ, without the longitudinal shift, run from 37i to 895 cm⁻¹, and number 459. The lowest one's kinetic energy is 84% Ca, and the highest one's 100% O. With the field that a long polar wave brings, the highest frequency in any direction is 896 cm⁻¹.", "By site, the lowest vibration's kinetic energy is 81% Ca2."], "on_the_method": {"caveats": ["The static permittivity is too unsure to count as a result. A vibration at Γ is imaginary, at 37i cm⁻¹, so in PBE the crystal would distort, unless zero-point motion or heat holds it."]}}, "run_times": {"this_calculation": ["Our DFT code, PBE DFPT Γ-point phonons, permittivity and Born charges with their ground state (154 atoms, 9 k-points, 16-point k-mesh for the field's response in a reduced basis): 10 h on 32 vCPUs (AMD EPYC)."]}}